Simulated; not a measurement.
{"formula": "MgVB3", "space_group": "Cmcm", "property": "Bader charges", "method": {"name": "r²SCAN, with Bader's analysis of the density", "program": "our DFT code", "known_error": "In our tests on over 100 crystals, our DFT code's and VASP's mean charges of an element differed by 0.01 e in the median, and by about 0.3 e at most, in perchlorates, where our DFT code's match a calculation with all the electrons."}, "notes": ["Sites are numbered by element in the order of the structure's list, and are given only where an element's atoms differ by 0.05 e or more.", "A Bader charge is not an oxidation state: in a salt it's usually smaller, and in an alloy it also counts how the atoms share the space.", "Our own script averages the atoms' charges, and gives any maximum of the density on a bond between two like atoms of a non-metal or metalloid to those atoms.", "Electrons between the atoms, as in an electride, count as an atom's unless the density has a maximum there."], "values": {"mean_charges_e": {"Mg": 1.6, "V": 1.32, "B": -0.97}, "charges_of_unlike_sites_e": {"B1": -1.6, "B2": -0.72, "B3": -0.6}, "mean_basin_volumes_Å3": {"Mg": 5.5, "V": 8.4, "B": 11.0}}, "structure": {"cell": {"a": 3.127, "b": 19.873, "c": 3.008}, "sites": [["Mg", "4c", 0, 0.1978, 0.25], ["V", "4c", 0, 0.9377, 0.25], ["B", "4c", 0, 0.351, 0.25], ["B", "4c", 0, 0.5216, 0.25], ["B", "4c", 0, 0.6089, 0.25]], "relaxed_in": "r²SCAN", "starting_structure": "a calculated one from the Alexandria database"}, "ground_state": {"method": "r²SCAN", "program": "our DFT code", "energy_above_hull_meV_per_atom": 94, "magnetic_order": "none"}, "run_times": {"this_property": ["Our DFT code, r²SCAN single point with Bader charges (10 atoms, 960 k-points): 22 s on 4 vCPUs (AMD EPYC)."]}}